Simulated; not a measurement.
{"formula": "Y4Co2InGe4", "space_group": "C2/m", "property": "Bader charges", "method": {"name": "r²SCAN, with Bader's analysis of the density", "program": "our DFT code", "known_error": "In our tests on over 100 crystals, our DFT code's and VASP's mean charges of an element differed by 0.01 e in the median, and by about 0.3 e at most, in perchlorates, where our DFT code's match a calculation with all the electrons."}, "notes": ["Sites are numbered by element in the order of the structure's list, and are given only where an element's atoms differ by 0.05 e or more.", "A Bader charge is not an oxidation state: in a salt it's usually smaller, and in an alloy it also counts how the atoms share the space.", "Our own script averages the atoms' charges, and gives any maximum of the density on a bond between two like atoms of a non-metal or metalloid to those atoms.", "Electrons between the atoms, as in an electride, count as an atom's unless the density has a maximum there.", "The remaining notes are on the crystal's structure and ground state.", "r²SCAN can give a metal moments that are too large, or that the real one lacks, and can choose the wrong order."], "values": {"mean_charges_e": {"Y": 1.59, "Co": -0.46, "In": -0.66, "Ge": -1.2}, "charges_of_unlike_sites_e": {"Ge1": -1.25, "Ge2": -1.14}, "mean_basin_volumes_Å3": {"Y": 16.0, "Co": 15.6, "In": 28.8, "Ge": 23.7}}, "structure": {"cell": {"a": 15.409, "b": 4.237, "c": 7.06, "beta": 108.38}, "sites": [["Y", "4i", 0.3468, 0, 0.0575], ["Y", "4i", 0.4079, 0, 0.6087], ["Co", "4i", 0.2196, 0, 0.6302], ["In", "2a", 0, 0, 0], ["Ge", "4i", 0.0679, 0, 0.6588], ["Ge", "4i", 0.2062, 0, 0.2704]], "relaxed_in": "r²SCAN", "starting_structure": "a calculated one from the Open Quantum Materials Database"}, "ground_state": {"method": "r²SCAN", "program": "our DFT code", "energy_above_hull_meV_per_atom": 0, "magnetic_order": "antiferromagnetic"}, "run_times": {"this_property": ["Our DFT code, r²SCAN single point with Bader charges (22 atoms, 216 k-points, spin-polarised): 91 s on 16 vCPUs (AMD EPYC)."]}}